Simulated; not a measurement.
{"formula": "Ba2CaAlGe2", "space_group": "Ibam", "property": "magnetic ground state among collinear orders", "method": {"name": "r²SCAN", "program": "dft", "known_error": "On metals with no moment on V to Ni or in an f shell in our tests, it told rightly whether a magnet has a net moment or is an antiferromagnet in 4 of 7, gave moments to 7 of 18 that have no magnetic order, and made weak magnets' moments several times too large. Its competing phases and elements may have used any of our builds. Put on one zero, their energies agreed within 0.13 meV per atom in nine of ten, but about one magnetic run in fifty ended in another state."}, "notes": ["The moments are spins alone, and a site's is that within a sphere whose radius is about 0.4 of its atom's shortest bond.", "The polarisation is averaged over about 0.1 eV."], "caution": "Some of these results are doubtful; see the notes after them.", "structure": {"cell": {"a": 7.064, "b": 15.051, "c": 6.871}, "sites": [["Ba", "8j", 0.2168, 0.3228, 0], ["Ca", "4a", 0, 0, 0.25], ["Al", "4b", 0.5, 0, 0.25], ["Ge", "8j", 0.2152, 0.5918, 0]], "relaxed_in": "r²SCAN", "starting_structure": "a calculated one from the Alexandria database"}, "values": {"magnetic_order": "ferromagnetic", "kind_of_order_is_decided_in_this_method": false, "net_moment_μB_per_formula_unit": 0.85, "magnetisation_T": 0.054, "site_moments_μB": {"Ba": 0.09, "Ca": 0.04, "Al": 0.03}, "spin_polarisation_at_fermi_level_percent": 69, "list_of_orders": [{"order": "parallel spins", "energy_meV_per_magnetic_atom": 0}, {"order": "no moments", "energy_meV_per_magnetic_atom": 16.3}]}, "ground_state": {"method": "r²SCAN", "program": "dft", "energy_above_hull_meV_per_atom": 69}, "notes_on_the_results": {"notes": ["By their coarse meshes of k-points, the list's energies can be several meV off.", "The magnetic order is undecided, since a rougher run with opposed spins, which are slight within the atomic spheres, ended near or below parallel spins and wasn't followed up. The values are for the lowest of the other states. DFT often gives a metal weak moments that the real one lacks, so this one's may not be real.", "No state is clearly lower than this one, of those found from seven collinear starts. The list's distances and energies, per Ba, are from rougher runs with fewer k-points, on the structure relaxed from parallel spins. With the two compared states relaxed and with the full k-points, the best other state lies 15.2 meV per Ba higher. Most of the moment lies outside the spheres of the atoms that count as magnetic, so these energies aren't couplings between those atoms' spins. One rougher run, whose opposed spins are slight within the atomic spheres, ended 0.3 meV per Ba above parallel spins, and isn't counted among the other states. So parallel spins may lead by less or not at all."]}}